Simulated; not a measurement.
{"formula": "NaBa4Sb3O12", "space_group": "Im-3m", "property": "band gap", "method": {"name": "HSE06, without phonons or spin–orbit coupling, but for the values that name the coupling", "program": "dft", "known_error": "In our tests on 31 oxides and halides of Zn, Cd, Ga, In, Ge, Sn or Sb, HSE06's gap was nearly always narrower than the measured one, by 0.55 eV on average."}, "notes": ["Whether the gap is direct is left open, since the calculated cell is nearly 4 copies of a smaller one, whose bands it folds together.", "The change that spin–orbit coupling makes to the gap is from HSE06 made self-consistent with it."], "values": {"band_gap_eV": 3.58, "gap_type": null, "least_direct_gap_eV": null, "band_gap_with_spin_orbit_eV": 3.58}, "structure": {"cell": {"a": 8.3}, "sites": [["Na", "2a", 0, 0, 0], ["Ba", "8c", 0.25, 0.25, 0.25], ["Sb", "6b", 0, 0.5, 0.5], ["O", "12d", 0.25, 0, 0.5], ["O", "12e", 0.2724, 0, 0]], "relaxed_in": "r²SCAN", "starting_structure": "a measured one from the Crystallography Open Database"}, "ground_state": {"method": "r²SCAN", "program": "dft", "energy_above_hull_meV_per_atom": 0, "band_gap_eV": 2.56, "band_gap_with_spin_orbit_eV": 2.56, "magnetic_order": "none"}, "run_times": {"this_property": ["HSE06 single point (20 atoms, 32 k-points): 21 s on 16 vCPUs (AMD EPYC).", "HSE06 single point with band energies (20 atoms, 3×3×3 k-mesh, bands at 1 k-point): 19 s on 16 vCPUs (AMD EPYC).", "HSE06+SOC single point with band energies (20 atoms, 3×3×3 k-mesh, bands at 1 k-point): 1.8 min on 32 vCPUs (AMD EPYC).", "Together these used 69 vCPU-minutes."]}}